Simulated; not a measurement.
{"material": "amorphous SiO₂/largely crystalline HfO₂ with an oxide layer of 75% Sr and 25% Nd", "family": "dipole layers between amorphous silica and largely crystalline hafnia", "design": {"dopant": "Nd", "codopant": "Sr", "share": 75}, "added_cations_1e14_per_cm2": {"Nd": 1.81, "Sr": 5.44}, "method": "Learned potentials made this structure. NEP89 quenched the two films, and PET-MAD relaxed them, and then, with every mass set to 25 u, melted the middle of the stack at 5000 K, held it at 3200 K for 4.5 ps, cooled it to 1400 K in 9 ps and then to 100 K, and relaxed it. r²SCAN in our DFT code at 500 eV (PAW, Γ point, dipole correction) then relaxed it for up to 12 steps, towards 0.12 eV/Å. Atoms tagged 0 stayed where the potentials put them, and those tagged 2 moved as one body. The undoped stacks' and crystalline oxides' values were calculated beforehand in our DFT code, with the same PAW files. A threshold shift is the vacuum step of a blank, which is the same stack with a layer of HfO₂, less this stack's. The learned potential is poor for open 4f shells, so it melted La in place of Nd, and only the DFT relaxation tells the two apart. There Nd is trivalent, with its 4f electrons held in the core, so their levels are left out of the gap.", "check_against_measurements": "This method missed its check: for six elements, differences between mean shifts were 0.32 V off, where 0.25 was allowed and predicting no change gives 0.44. That supports a large change's direction, and not its size. The other quantities are unchecked. No measured shift was compared for Nd. Measured with Sr alone, in other stacks: the most negative of five caps of unknown dose (Kirsch et al., Applied Physics Letters, 2008), whose shifts were 0.25 to 0.6 V in size (Sivasubramani et al., VLSI Symposium 2007).", "limits": "There is no silicon channel, gate metal or fixed charge, and the layer was put at the interface by hand. The potentials have no explicit long-range electrostatics. PET-MAD's energies favour large dipoles more than r²SCAN's do, so it probably exaggerates differences between layers. The slab's free faces can set its gap. The melt's height is fixed by an assumed volume for each oxide, which the added thickness mostly repeats.", "note": "This is one small glass. Its step scatters from glass to glass by 0.6 to 1.2 V, depending on the layer, so only the mean of many is a prediction. A state's shares are as our DFT code divides it among the atoms, and another division would give other shares.", "caution": "Some of these results are doubtful; see the notes after them.", "zero_of_the_shifts": "The blank only adds HfO₂ to HfO₂, which should shift nothing, yet its vacuum step lies 0.26 ± 0.05 V from that of the stack with no layer, for an unknown cause. So the zero of these shifts is unsure by about that much, and those from the blank were mostly more negative than the measured ones.", "threshold_shift_of_all_cells_V": {"mean": -0.955, "standard_error": 0.083, "cells": 128, "mean_from_the_stack_with_no_layer": -0.69}, "r2SCAN": {"vacuum_step_hafnia_less_silica_eV": 1.147, "slab_gap_eV": 2.88, "highest_filled_state_shares": {"Si": 0.0, "O": 0.94, "Hf": 0.05, "Nd": 0.0, "Sr": 0.01}, "lowest_empty_state_shares": {"Si": 0.25, "O": 0.7, "Hf": 0.0, "Nd": 0.0, "Sr": 0.05}, "threshold_shift_V": -2.552, "largest_force_left_eV_per_angstrom": 0.055, "dopants": {"Nd": {"effective_coordination_number": 4.48, "oxygen_bond_angstrom": 2.319, "share_of_its_oxygens_on_Si": 0.6, "share_of_its_oxygens_on_Hf": 0.3}, "Sr": {"effective_coordination_number": 5.4, "oxygen_bond_angstrom": 2.507, "share_of_its_oxygens_on_Si": 0.44, "share_of_its_oxygens_on_Hf": 0.56}}, "Si_O_Si_bridges": 45, "oxygens_on_one_Si": 7, "O_O_bonds": 0}, "structure_from_the_learned_potentials": {"cell_angstrom": [10.5, 10.5, 29.0], "elements": "Si O Si O O Si Si O Si O O O O Si O Si O O O O Si O Si O O Si Si Si O O O O Si O O Si O O O Si O O O Si O Si O O O O O O O Si Si O O O O O O O Si Si Si O Si O O Si O O O Hf O O O Hf Hf O Hf O O O O O O O O O O Hf O O O Hf O O O Hf O O O O O Hf O O O Hf O Hf O Hf Hf O Hf O O O O O Hf Hf O Hf Hf O O O Hf O Hf Hf O O Hf O O O Hf O Hf Hf O Nd O O Nd Sr Sr O O Sr O Sr Sr O O Sr O", "tags": "00001100011011111111101000011110101011010100110101001100111000000000110012211121221212212221111111212211222122122122121112221111221221122122211111111111111111111", "positions_angstrom": [[4.75, 7.036, 8.71], [2.42, 5.132, 5.964], [0.911, 1.338, 6.229], [9.968, 1.146, 5.46], [10.044, 7.986, 9.801], [7.295, 5.497, 9.456], [4.015, 5.354, 6.342], [6.361, 6.863, 8.92], [9.177, 10.267, 5.893], [8.486, 5.637, 10.547], [5.931, 0.796, 11.75], [8.077, 5.046, 8.063], [2.204, 3.643, 13.207], [4.451, 0.807, 11.132], [6.145, 4.722, 10.332], [1.428, 7.798, 13.357], [2.668, 4.283, 10.523], [2.579, 7.712, 12.143], [4.533, 0.874, 9.489], [2.029, 8.763, 9.67], [1.487, 4.651, 9.496], [4.184, 5.686, 7.951], [3.121, 8.498, 10.871], [8.884, 2.545, 8.175], [4.571, 6.675, 5.554], [6.017, 2.934, 6.317], [1.333, 4.062, 6.558], [7.295, 1.84, 11.32], [1.731, 6.644, 14.39], [1.336, 9.268, 13.987], [3.665, 9.922, 11.431], [9.097, 10.41, 7.533], [9.295, 4.252, 11.176], [2.568, 8.235, 5.573], [3.593, 2.045, 11.725], [8.727, 3.839, 7.202], [9.5, 4.271, 12.745], [7.122, 1.102, 9.708], [7.56, 3.459, 6.113], [9.788, 8.193, 11.464], [10.188, 4.301, 6.565], [6.638, 3.022, 12.367], [1.618, 2.688, 5.723], [0.97, 7.788, 8.926], [1.45, 6.255, 9.109], [9.971, 0.712, 11.498], [4.386, 8.223, 7.65], [8.456, 0.977, 12.146], [6.209, 0.022, 7.569], [9.688, 0.543, 9.871], [0.701, 8.116, 7.391], [10.209, 9.089, 5.373], [0.091, 4.229, 10.157], [3.132, 3.632, 11.939], [6.171, 10.5, 5.939], [0.667, 1.459, 7.829], [10.304, 9.666, 11.816], [4.473, 4.502, 12.332], [4.25, 7.547, 10.153], [5.818, 1.536, 5.478], [7.659, 10.104, 5.363], [1.819, 3.884, 8.08], [4.148, 8.184, 6.027], [5.887, 1.155, 8.679], [1.2, 8.951, 6.087], [4.926, 4.071, 5.925], [9.696, 1.158, 8.419], [5.078, 9.391, 5.438], [8.36, 3.004, 10.664], [6.059, 4.504, 11.99], [1.77, 10.483, 6.099], [5.759, 2.565, 7.888], [1.69, 5.93, 17.998], [4.276, 2.422, 23.212], [0.276, 9.426, 21.624], [6.728, 4.095, 20.014], [6.794, 5.652, 17.898], [5.264, 9.445, 19.498], [6.942, 7.672, 22.11], [9.588, 4.486, 19.089], [4.278, 5.921, 23.211], [3.133, 0.673, 23.634], [6.5, 2.454, 17.856], [5.575, 7.671, 23.582], [5.732, 8.113, 14.036], [0.278, 5.924, 21.624], [5.526, 9.425, 21.626], [8.663, 4.015, 16.205], [0.323, 4.172, 23.579], [8.052, 2.422, 21.821], [8.054, 5.923, 21.819], [2.696, 4.015, 17.856], [6.678, 7.727, 19.997], [6.348, 9.57, 17.781], [4.274, 4.433, 19.164], [5.64, 5.934, 19.519], [9.633, 7.434, 19.122], [1.108, 0.666, 19.796], [8.382, 4.173, 23.632], [0.385, 5.96, 19.532], [5.523, 2.424, 21.625], [3.134, 7.673, 23.633], [2.805, 4.31, 15.993], [1.534, 7.723, 20.012], [0.273, 2.421, 21.621], [9.528, 2.421, 23.209], [3.132, 4.173, 23.637], [3.788, 9.547, 18.054], [5.574, 4.172, 23.581], [9.53, 9.422, 23.212], [6.663, 0.651, 19.914], [9.527, 5.921, 23.209], [0.326, 0.674, 23.581], [7.917, 3.95, 18.032], [1.691, 4.173, 22.108], [2.804, 9.424, 21.822], [2.627, 0.715, 18.025], [5.526, 5.922, 21.624], [2.736, 0.551, 16.043], [8.929, 2.097, 18.681], [1.492, 4.128, 19.996], [8.384, 0.674, 23.636], [4.278, 9.423, 23.211], [6.941, 0.673, 22.111], [1.281, 2.496, 17.864], [0.113, 9.219, 19.421], [7.4, 7.436, 13.522], [7.924, 0.706, 15.962], [2.801, 2.424, 21.823], [2.805, 5.922, 21.822], [5.222, 2.437, 19.455], [5.574, 0.674, 23.583], [1.69, 0.672, 22.107], [2.796, 7.73, 17.982], [8.521, 7.816, 15.043], [8.053, 9.423, 21.828], [1.693, 7.673, 22.108], [4.1, 0.719, 19.784], [8.384, 7.67, 23.636], [0.325, 7.674, 23.58], [6.94, 4.173, 22.108], [9.178, 9.882, 18.194], [7.644, 0.665, 17.93], [0.152, 2.579, 19.489], [4.252, 7.44, 19.348], [8.394, 2.466, 14.542], [3.85, 2.313, 17.916], [0.085, 7.248, 12.473], [1.921, 1.242, 13.902], [0.564, 4.628, 14.767], [4.796, 9.532, 15.782], [6.7, 5.591, 12.983], [0.637, 1.635, 11.92], [3.993, 5.913, 14.612], [3.842, 7.408, 16.422], [7.721, 9.118, 9.427], [7.906, 7.706, 17.486], [8.174, 8.181, 11.694], [1.276, 9.223, 17.789], [10.162, 9.848, 15.772], [10.455, 1.695, 14.796]]}, "structure_after_r2SCAN": {"cell_angstrom": [10.5, 10.5, 29.0], "elements": "Si O Si O O Si Si O Si O O O O Si O Si O O O O Si O Si O O Si Si Si O O O O Si O O Si O O O Si O O O Si O Si O O O O O O O Si Si O O O O O O O Si Si Si O Si O O Si O O O Hf O O O Hf Hf O Hf O O O O O O O O O O Hf O O O Hf O O O Hf O O O O O Hf O O O Hf O Hf O Hf Hf O Hf O O O O O Hf Hf O Hf Hf O O O Hf O Hf Hf O O Hf O O O Hf O Hf Hf O Nd O O Nd Sr Sr O O Sr O Sr Sr O O Sr O", "tags": "00001100011011111111101000011110101011010100110101001100111000000000110012211121221212212221111111212211222122122122121112221111221221122122211111111111111111111", "positions_angstrom": [[4.75, 7.036, 8.71], [2.42, 5.132, 5.964], [0.911, 1.338, 6.229], [9.968, 1.146, 5.46], [10.036, 8.007, 9.742], [7.282, 5.487, 9.45], [4.015, 5.354, 6.342], [6.361, 6.863, 8.92], [9.177, 10.267, 5.893], [8.462, 5.638, 10.544], [5.949, 0.739, 11.689], [8.077, 5.046, 8.063], [2.152, 3.537, 13.138], [4.457, 0.745, 11.104], [6.122, 4.683, 10.273], [1.392, 7.741, 13.278], [2.632, 4.241, 10.495], [2.585, 7.602, 12.101], [4.534, 0.822, 9.46], [2.047, 8.746, 9.663], [1.462, 4.65, 9.486], [4.184, 5.686, 7.951], [3.123, 8.451, 10.874], [8.884, 2.545, 8.175], [4.571, 6.675, 5.554], [6.017, 2.934, 6.317], [1.333, 4.062, 6.558], [7.294, 1.825, 11.275], [1.627, 6.595, 14.323], [1.346, 9.243, 13.815], [3.682, 9.864, 11.428], [9.097, 10.41, 7.533], [9.275, 4.241, 11.141], [2.568, 8.235, 5.573], [3.587, 1.977, 11.664], [8.727, 3.839, 7.202], [9.485, 4.219, 12.702], [7.132, 1.115, 9.676], [7.56, 3.459, 6.113], [9.76, 8.194, 11.398], [10.188, 4.301, 6.565], [6.603, 2.973, 12.314], [1.618, 2.688, 5.723], [0.97, 7.788, 8.926], [1.446, 6.251, 9.094], [9.975, 0.7, 11.446], [4.386, 8.223, 7.65], [8.473, 1.005, 12.102], [6.209, 0.022, 7.569], [9.632, 0.49, 9.837], [0.701, 8.116, 7.391], [10.209, 9.089, 5.373], [0.045, 4.242, 10.093], [3.091, 3.548, 11.888], [6.171, 10.5, 5.939], [0.667, 1.459, 7.829], [10.244, 9.656, 11.806], [4.432, 4.42, 12.248], [4.263, 7.521, 10.152], [5.818, 1.536, 5.478], [7.659, 10.104, 5.363], [1.819, 3.884, 8.08], [4.148, 8.184, 6.027], [5.887, 1.155, 8.679], [1.2, 8.951, 6.087], [4.926, 4.071, 5.925], [9.696, 1.158, 8.419], [5.078, 9.391, 5.438], [8.326, 3.015, 10.615], [6.013, 4.449, 11.928], [1.77, 10.483, 6.099], [5.759, 2.565, 7.888], [1.657, 5.918, 17.616], [4.279, 2.406, 22.848], [0.279, 9.41, 21.26], [6.749, 4.078, 19.65], [6.75, 5.622, 17.533], [5.231, 9.407, 19.158], [6.945, 7.656, 21.745], [9.59, 4.469, 18.758], [4.282, 5.905, 22.847], [3.136, 0.657, 23.27], [6.489, 2.45, 17.507], [5.578, 7.655, 23.218], [5.677, 8.153, 13.689], [0.281, 5.908, 21.26], [5.53, 9.409, 21.261], [8.701, 4.008, 15.927], [0.326, 4.156, 23.214], [8.055, 2.406, 21.456], [8.058, 5.906, 21.454], [2.715, 4.005, 17.61], [6.666, 7.709, 19.622], [6.318, 9.563, 17.46], [4.275, 4.401, 18.9], [5.62, 5.916, 19.174], [9.641, 7.426, 18.785], [1.121, 0.654, 19.426], [8.386, 4.156, 23.268], [0.386, 5.951, 19.179], [5.527, 2.407, 21.261], [3.138, 7.657, 23.269], [2.916, 4.329, 15.762], [1.545, 7.715, 19.634], [0.276, 2.405, 21.257], [9.531, 2.405, 22.844], [3.135, 4.157, 23.272], [3.748, 9.526, 17.742], [5.577, 4.155, 23.217], [9.534, 9.405, 22.848], [6.648, 0.647, 19.558], [9.53, 5.905, 22.845], [0.329, 0.657, 23.217], [7.896, 3.942, 17.741], [1.694, 4.156, 21.744], [2.808, 9.407, 21.458], [2.639, 0.715, 17.744], [5.53, 5.906, 21.26], [2.831, 0.586, 15.744], [8.92, 2.082, 18.333], [1.502, 4.121, 19.624], [8.388, 0.658, 23.272], [4.281, 9.407, 22.846], [6.944, 0.656, 21.746], [1.272, 2.505, 17.504], [0.119, 9.207, 19.069], [7.34, 7.413, 13.332], [7.827, 0.673, 15.631], [2.805, 2.407, 21.459], [2.808, 5.905, 21.458], [5.23, 2.414, 19.128], [5.578, 0.658, 23.219], [1.694, 0.656, 21.742], [2.761, 7.728, 17.598], [8.449, 7.845, 14.827], [8.056, 9.407, 21.464], [1.696, 7.656, 21.743], [4.085, 0.697, 19.45], [8.387, 7.654, 23.271], [0.328, 7.658, 23.216], [6.944, 4.156, 21.743], [9.145, 9.876, 17.888], [7.613, 0.658, 17.618], [0.142, 2.573, 19.131], [4.238, 7.394, 18.946], [8.39, 2.454, 14.354], [3.847, 2.306, 17.621], [0.07, 7.217, 12.348], [1.89, 1.182, 13.768], [0.581, 4.535, 14.786], [4.835, 9.585, 15.482], [6.642, 5.543, 12.897], [0.694, 1.608, 11.698], [3.968, 5.924, 14.371], [3.858, 7.472, 16.064], [7.702, 9.124, 9.384], [7.856, 7.697, 17.261], [8.142, 8.178, 11.549], [1.238, 9.213, 17.408], [10.04, 9.79, 15.493], [10.42, 1.609, 14.576]]}, "notes_on_the_results": {"known_limit": "Where our DFT code holds a lanthanide's 4f shell in the core, it uses pslibrary's PAW files with an added f projector. That projector was set by agreement with VASP, so a repeat in VASP isn't wholly independent. "}, "run_times": ["melt and quench of 2 cells with the learned potential PET-MAD, 64 runs (161 atoms): 1,930 to 5,712 s each on 4 vCPUs (AMD EPYC, Intel Xeon).", "r²SCAN relaxation in our DFT code, 128 runs (161 atoms): 146 to 1,354 s each on 16 vCPUs (AMD EPYC, Intel Xeon).", "HSE06 single point in our DFT code, 4 runs (161 atoms): 535 to 1,103 s each on 16 vCPUs (AMD EPYC, Intel Xeon)."]}